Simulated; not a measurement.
{"formula": "ZrTaGa", "space_group": "P4/nmm", "property": "optical response and colour of a metal", "method": {"name": "r²SCAN", "program": "dft", "known_error": "In our tests on 21 metals, its reflectance near 633 nm missed the measured one by 4 percentage points in the median, but by 19 to 28 in copper, TiN and AuAl₂, and in an earlier test by 38 in VN."}, "notes": ["The spectrum is that of independent particles, without local fields or spin–orbit coupling. The free electrons' damping isn't calculated, but taken as 0.1 eV. The transitions between bands are smeared by 0.1 eV, and their lifetimes, which would smooth peaks and dips, are left out.", "A reflectance is a flat surface's at normal incidence, and the colour is that of its mirror reflection in daylight. They and ε are means over polarisations. The film is free-standing and has that mean ε, and the sunlight is AM1.5G. The sphere is far smaller than the wavelength, and a value for a range is a mean over photon energy.", "The lowest plasmon is taken as the first energy at which ε₁ rises through zero with an ε₂ under 2, or under 5 if that zero is sharp. The strongest peak of energy loss can lie far higher. Over 8 eV ε₁ often grazes zero, so the plasmon can be many eV wide, and another zero could have counted. Its energy hasn't been tested against measurement."], "values": {"unscreened_plasma_energy_of_free_electrons_eV": 4.6, "least_unscreened_plasma_energy_over_polarisations_eV": 3.07, "polarisation_of_plasmon_and_onset": "across c", "lowest_plasmon_eV": 17.29, "interband_onset_eV": null, "reflectance_percent": {"450 nm": 48, "550 nm": 47, "633 nm": 52, "650 nm": 53}, "permittivity_at_633_nm": {"ε1": -0.8, "ε2": 16}, "interband_ε2": {"0.5 eV": 30, "0.75 eV": 28, "1 eV": 29, "1.25 eV": 27, "1.5 eV": 27, "2 eV": 15, "3 eV": 15, "5 eV": 9.0}, "plasmonic_quality_−ε1/ε2_at_633_nm": 0.05, "colour_CIELAB": {"L*": 75, "a*": 3, "b*": 0, "C*": 3}, "sunlight_absorbed_by_an_opaque_piece_percent": 44, "daylight_through_a_10_nm_film_percent": 29, "width_of_hyperbolic_range_eV": 0.0, "absorption_of_a_small_sphere_in_water_um2_per_um3": {"400 to 700 nm": 15, "700 to 1350 nm": 5.5}, "mean_interband_ε2_from_800_to_2500_nm": 28}, "structure": {"origin_choice": 2, "cell": {"a": 3.883, "c": 7.548}, "sites": [["Zr", "2c", 0.25, 0.25, 0.354], ["Ta", "2a", 0.75, 0.25, 0], ["Ga", "2c", 0.25, 0.25, 0.7337]], "relaxed_in": "r²SCAN", "starting_structure": "a calculated one from the Alexandria database"}, "ground_state": {"method": "r²SCAN", "program": "dft", "energy_above_hull_meV_per_atom": 26, "magnetic_order": "none"}, "notes_on_the_results": {"notes": ["The free electrons' plasma energy is 4.60 eV (5.2 across c and 3.1 along c). The plasmon is given for light polarised across c, where the crystal conducts best. That polarisation's ε₁ first rises through zero at 1.82 eV, but with an ε₂ of 17 that is too damped to count as a plasmon. The lowest zero that is sharp, or has little loss, is the plasmon at 17.29 eV.", "Up to 8 eV, the mean ε₂ of the transitions between bands has a local peak of 11 at 7.4 eV. For light polarised across c, the ε₂ of the transitions between bands is already over 1 at 0.3 eV, the lowest energy that is looked at, so no onset is given. A clear window, in which it stays under 1 just above the plasmon, is looked for only where the plasmon lies under 5 eV.", "At 633 nm, by axis, ε is 2.1 + 16i across c and −6.5 + 16i along c. Depending on the polarisation, it reflects 48% across c and 60% along c, a contrast of 12 points.", "The absorption of a small sphere of it in water has no strong, clear peak between 0.5 and 5 eV, but rises to 53 μm² per μm³ by 5 eV. The sphere's plasmon needs ε₁ near −3.5 and a small ε₂.", "From 4.64 eV to 6.92 eV, ε₁ is negative for one polarisation and positive for another, and that is the widest of several such stretches. But to count as hyperbolic it has to be larger in size than ε₂ in both, and no such range is 0.05 eV wide. Within that stretch it comes nearest at 6.47 eV, where ε is −2.5 + 7.0i across c and 4.2 + 11i along c."]}, "run_times": {"this_property": ["r²SCAN single point with independent-particle optics (6 atoms, 512 k-points, 94 bands, k·p interpolation between the k-points): 53 s on 4 vCPUs (Intel Xeon)."]}}